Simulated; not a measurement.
{"formula": "RbYSeS", "space_group": "P6_3mc", "property": "relaxed structure and formation energy", "method": {"name": "r²SCAN+rVV10", "program": "dft"}, "notes": ["A learned potential took the relaxation's first steps, and DFT finished it. No distortion of lower symmetry was looked for, except any that an order of spins or orbitals brings, so the crystal may be unstable against one.", "The hull is built from a list of measured and predicted phases of these elements, in the same method. Most of those were relaxed by a learned potential and then loosely by DFT, which in a few left the potential's cell as it was.", "In our tests the cohesive energies of 22 transition metals missed by 0.4 eV per atom on average, and a compound carries its elements' errors in proportion.", "Our list of phases has no other structure of this formula, so none was compared.", "The gap in r²SCAN+rVV10 is typically 20 to 30% too narrow, by our tests."], "values": {"formation_energy_eV_per_atom": -2.106, "energy_above_hull_meV_per_atom": 7, "cohesive_energy_eV_per_atom": 4.84, "band_gap_eV": 2.42, "gap_is_direct": false, "least_direct_gap_eV": 3.1, "density_g_per_cm3": 4.16, "volume_Å3_per_atom": 28.48, "magnetic_order": "none", "dimensions_of_bonding": 3, "is_polar": true, "nearest_neighbours_Å": {"Y–S": 2.78, "Y–Se": 2.87, "Rb–S": 3.32}, "neighbours": {"Rb": "3 S at 3.32 Å and 3 Se at 3.38 Å [RbS₃Se₃ trigonal prism]", "Y": "3 S at 2.78 Å and 3 Se at 2.87 Å [YS₃Se₃ octahedron, angles 86 to 96°]", "Se": "3 Y at 2.87 Å and 3 Rb at 3.38 Å", "S": "3 Y at 2.78 Å and 3 Rb at 3.32 Å"}, "lowest_mixture_of_other_formulas": [{"formula": "RbYS2", "space_group": "R-3m", "share_of_atoms": 0.5, "formation_energy_eV_per_atom": -2.182, "structure_is_from": "the Materials Project"}, {"formula": "RbYSe2", "space_group": "R-3m", "share_of_atoms": 0.5, "formation_energy_eV_per_atom": -2.043, "structure_is_by_analogy": true}], "energy_above_that_mixture_meV_per_atom": 7}, "structure": {"cell": {"a": 4.115, "c": 15.536}, "sites": [["Rb", "2b", "1/3", "2/3", 0], ["Y", "2a", 0, 0, 0.2422], ["Se", "2b", "1/3", "2/3", 0.3456], ["S", "2b", "1/3", "2/3", 0.6497]], "relaxed_in": "r²SCAN+rVV10", "before_relaxation": {"source": "a calculated one from the Open Quantum Materials Database", "space_group": "P6_3mc", "cell": {"a": 4.152, "c": 15.696}, "sites": [["Rb", "2b", "1/3", "2/3", 0], ["Y", "2a", 0, 0, 0.2423], ["Se", "2b", "1/3", "2/3", 0.3454], ["S", "2b", "1/3", "2/3", 0.6508]]}}, "notes_on_the_results": {"notes": ["Through its 3 Se and 3 S, Y shares edges with 6 Y. That count leaves out Rb.", "The formation energy is relative to bcc Rb, hcp Y (ferromagnetic in r²SCAN+rVV10, unlike the real metal; the moments lower that metal by about 40 meV per Y atom), trigonal Se and orthorhombic S₈.", "No moments survive from a start with parallel spins.", "The band gap is indirect, from Γ to M. The least direct gap lies at M."], "on_the_method": {"known_error": "On compounds with a large volume per atom in our tests, it missed measured formation enthalpies by 0.06 eV per atom and volumes by 1.7% on average. Its competing phases and elements may have used any of our builds. Put on one zero, their energies agreed within 0.13 meV per atom in nine of ten, but about one magnetic run in fifty ended in another state."}}, "run_times": {"relaxation_and_ground_state": ["The learned potential PET-MAD, first guess at the structure, which DFT may not use (8 atoms): 14 s on 4 vCPUs (AMD EPYC).", "r²SCAN+rVV10 single point, 2 runs (8 atoms): 17 s (243 k-points) and 33 s (72 k-points, spin-polarised) on 4 vCPUs (Intel Xeon).", "r²SCAN+rVV10 relaxation (8 atoms, 72 k-points, 5 steps): 19 s on 4 vCPUs (Intel Xeon).", "r²SCAN+rVV10 single point with band energies, 2 runs (8 atoms, 72 k-points): 15 s (bands at 47 k-points) and 21 s (bands at 8 k-points) on 4 vCPUs (Intel Xeon).", "Together these used 7.9 vCPU-minutes."]}}